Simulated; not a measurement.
{"material": "A free film of anatase (I4₁/amd) TiO2 with (001) faces, 8 layers of cations thick, at its crystal's own lattice, bare", "series": ["A free film of anatase (I4₁/amd) TiO2 with (001) faces, at its crystal's own lattice, bare. What changes is the thickness."], "method": "Plane-wave PAW DFT in VASP 6.6.1, with static nuclei and a 600 eV cutoff, on a neutral periodic film of Ti8O16 with 14 Å of vacuum and a dipole correction. It was cut from the crystal's r²SCAN+rVV10 structure (indexed on a cell of 3.775, 3.775 and 9.530 Å at 90.0°, 90.0° and 90.0°), with a face of 3.775 × 3.775 Å at 90.0°. Energies are on a 2×3 k-mesh that is shifted off Γ. Levels are on a 4×4 one with Γ, which can miss a band's edge, and so are HSE06's energies, as differences from r²SCAN+rVV10's. One-shot HSE06 is HSE06's energy and levels on r²SCAN+rVV10's orbitals, without self-consistency. There is no vibrational energy, substrate or electrode. The learned potential PET-MAD, with an electrostatic term of ours, relaxed 101 arrangements of a face on 1 cut between the layers of cations, with the inside held, and then 18 whole films. With its steps, r²SCAN+rVV10 relaxed 1 structure. No larger cell was searched, and no other phase unless the film fell into it. Every atom was free, with no symmetry. The other functionals' values are single points on that structure and on its crystal's. By our own marks, a film keeps its phase if at most a twentieth of its middle layers' bonds break, as few are new, and as vectors they lie within 0.35 Å of the crystal's on average. A bond that moves by over 1.2 Å counts as broken.", "known_errors": ["r²SCAN+rVV10's bare surface energies, as means over Wulff shapes, against 17 measured on oxides, nearly all by calorimetry on powders: 28% off on average (our mark is 25%), and 7 are too large in size; the changes between them are 79% off (mark 50%), and 37 of 49 go the right way. This missed our marks. The measurements disagree too: monoclinic ZrO2 has 3.45 J/m² by its heat of solution (Radha et al., 2009), and 1.93 by that of adsorbing water (Drazin and Castro, 2015).", "r²SCAN+rVV10's shifts of the outer atoms, against 18 from diffraction on TiO2, Al2O3, MgO and ZnO: 64% off on average (our mark is 40%), and 12 are too large in size; 16 of 18 have the right sign. This missed our marks.", "The crystals' ionisation energies in HSE06, one-shot or self-consistent, against 9 from photoemission on oxides and GaN: 7% off on average (our mark is 10%), and 3 are too large in size; the changes between them are 71% off (mark 50%), and 24 of 27 go the right way. This missed our marks.", "A search with twice the effort, from another seed, found a lower form, by over 0.02 J/m², in 0 of 40 bare films that keep their phase. The largest gain was 0.00 J/m², or 0% of their mean surface energy.", "The records give the forms so found, but a film with no such start may have missed as much.", "In PBEsol, Quantum ESPRESSO's energies for each area differ from VASP's by 1.1% on average, in 82 of our bare films.", "On average over the 83 of our bare TiO2 films that had both, one-shot HSE06 differs from self-consistent HSE06 by 1.2% in the energy for each area, -0.04 eV (-0.4%) in the ionisation energy and +0.40 eV (+10.1%) in the gap.", "All these functionals put the anatase, brookite and α-PbO₂-type crystals under rutile, but calorimetry has the first two 27 and 7 meV per cation over it (Ranade et al., 2002), so comparisons of TiO2's phases are biased against rutile."], "thickness_at_the_crystal's_density_nm": 1.91, "r²SCAN+rVV10_phase": "Of the 30 bonds that its middle has as cut, it has broken 0, and it has made 0 new. As vectors they lie 0.01 Å from the crystal's. The coordination there is 6.0. So it keeps its phase.", "energies": {"about": "The film's energy over that of its crystal, for the area of its two faces, so it's their mean.", "surface_energy_J_per_m2": {"r²SCAN+rVV10": 1.359, "r²SCAN": 1.177, "PBEsol": 1.099, "LDA": 1.327, "one-shot HSE06": 1.084, "HSE06": 1.095, "spread_as_percent_of_the_main_value": 20}, "the_compound's_usual_phase": "rutile (P4₂/mnm)", "the_film's_energy_over_that_phase's_crystal_meV_per_cation": {"r²SCAN+rVV10": 297.9, "r²SCAN": 219.2, "PBEsol": 181.0, "LDA": 259.3, "one-shot HSE06": 150.5, "HSE06": 151.9}, "its_own_crystal's_part_of_that_meV_per_cation": {"r²SCAN+rVV10": -4.3, "r²SCAN": -42.5, "PBEsol": -63.4, "LDA": -35.8, "one-shot HSE06": -90.5, "HSE06": -91.7}}, "r²SCAN+rVV10_stress": {"about": "The film's stress beyond its crystal's, as the mean of its two faces. It's positive where a face would shrink, and x is along the cell's first axis.", "surface_stress_N_per_m": {"xx": -1.38, "yy": 6.77, "xy": -0.01}}, "levels_eV": {"the_top's_vacuum_over_the_bottom's": {"r²SCAN+rVV10": 0.0, "r²SCAN": 0.0, "PBEsol": 0.0, "LDA": 0.0, "HSE06": 0.0}, "about_the_edges": "Against the vacuum beside each face. The film's own edges are its last filled and first empty levels, wherever in the film they lie. The crystal's edges are those of the bulk, placed by the mean potential at the middle layers' cations, so they leave out surface states and confinement.", "the_film's_own_edges": {"r²SCAN+rVV10": {"top": {"ionisation_energy": 6.82, "electron_affinity": 4.66}, "bottom": {"ionisation_energy": 6.82, "electron_affinity": 4.66}, "gap": 2.16}, "one-shot HSE06": {"top": {"ionisation_energy": 7.51, "electron_affinity": 3.84}, "bottom": {"ionisation_energy": 7.51, "electron_affinity": 3.84}, "gap": 3.67}, "HSE06": {"top": {"ionisation_energy": 7.5, "electron_affinity": 4.23}, "bottom": {"ionisation_energy": 7.5, "electron_affinity": 4.23}, "gap": 3.27}}, "the_crystal's_edges": {"r²SCAN+rVV10": {"top": {"ionisation_energy": 7.23, "electron_affinity": 4.69}, "bottom": {"ionisation_energy": 7.24, "electron_affinity": 4.69}, "gap": 2.55}, "one-shot HSE06": {"top": {"ionisation_energy": 7.93, "electron_affinity": 3.87}, "bottom": {"ionisation_energy": 7.93, "electron_affinity": 3.87}, "gap": 4.06}, "HSE06": {"top": {"ionisation_energy": 7.93, "electron_affinity": 4.26}, "bottom": {"ionisation_energy": 7.93, "electron_affinity": 4.26}, "gap": 3.67}}}, "r²SCAN+rVV10_structure": {"about": "Coordinations are Hoppe's effective ones, with their weighted bond lengths. An anion's charge is Bader's, with its hydrogens'. A face's anions are those down to 1.2 Å under its outer layer of cations.", "space_group_within_0.05_A": "Pmc2_1", "its_cut_leaves_two_like_faces": true, "the_crystal": {"coordination": 6.0, "bond_A": 1.945, "bader_charge_e": 2.36, "anions": ["4 O on 3 cations at 1.95 Å, -1.18 e"]}, "layers_of_cations_from_the_top": {"coordination": [4.2, 6.0, 6.0, 6.0, 6.0, 6.0, 6.0, 4.2], "bond_A": [1.879, 1.944, 1.944, 1.944, 1.944, 1.945, 1.944, 1.879], "bader_charge_e": [2.28, 2.36, 2.36, 2.36, 2.36, 2.36, 2.36, 2.28]}, "spacings_between_them_A": [2.318, 2.392, 2.377, 2.372, 2.378, 2.392, 2.318], "their_changes_from_the_crystal's_percent": [-2.7, 0.4, -0.2, -0.4, -0.2, 0.4, -2.7], "each_face's_anions_and_any_foreign_ones_inside": {"top": ["1 O on 2 cations at 1.97 Å, -1.10 e", "1 O on 3 cations at 1.94 Å, -1.19 e"], "bottom": ["1 O on 2 cations at 1.97 Å, -1.10 e", "1 O on 3 cations at 1.94 Å, -1.19 e"]}, "cell_A": [[3.775, 0.0, 0.0], [0.0, 3.775, 0.0], [0.0, 0.0, 31.7]], "fractional_positions": {"O": "0.0017 0.0498 0.7785; 0.5017 0.5475 0.7495; 0.0016 0.4749 0.7003; 0.5012 0.9988 0.6748; 0.5016 0.5007 0.6251; 0.0012 0.0005 0.5999; 0.5012 0.0007 0.5499; 0.0011 0.5005 0.5250; 0.0011 0.0005 0.4750; 0.5011 0.5006 0.4501; 0.0012 0.4996 0.4001; 0.5015 0.9998 0.3748; 0.5009 0.4978 0.3251; 0.0013 0.9739 0.2997; 0.5014 0.0462 0.2505; 0.0014 0.5485 0.2215", "Ti": "0.0016 0.4871 0.7610; 0.5019 0.5079 0.6879; 0.5010 0.0008 0.6124; 0.0012 0.0004 0.5374; 0.0011 0.5005 0.4626; 0.5010 0.4997 0.3876; 0.5016 0.0069 0.3121; 0.0013 0.9859 0.2390"}}, "run_times": ["a crystal's r²SCAN+rVV10 relaxation in VASP, with steps from PET-MAD, 2 runs (6 atoms): 218 to 370 s each on 8 vCPUs (AMD EPYC, Intel Xeon).", "a search of the faces with the learned potential PET-MAD, 2 runs (24 atoms): 95 to 243 s each on 16 vCPUs (AMD EPYC, Intel Xeon).", "a film's r²SCAN+rVV10 relaxation in VASP, with steps from PET-MAD (24 atoms): 321 s on 16 vCPUs (AMD EPYC).", "a film's single points in VASP, in r²SCAN+rVV10, r²SCAN, PBEsol and the LDA, with Bader's charges by critic2 (24 atoms): 434 s on 16 vCPUs (AMD EPYC).", "a film's one-shot HSE06 single point in VASP, after one in r²SCAN+rVV10 (24 atoms): 516 s on 16 vCPUs (AMD EPYC).", "a film's HSE06 single point in VASP, after one in r²SCAN+rVV10 (24 atoms): 9,812 s on 32 vCPUs (Intel Xeon).", "a crystal's single points in VASP, in r²SCAN+rVV10, r²SCAN, PBEsol and the LDA, with Bader's charges by critic2, 3 runs (6 atoms): 78 to 302 s each on 8 vCPUs (AMD EPYC).", "a crystal's one-shot HSE06 single point in VASP, after one in r²SCAN+rVV10, 3 runs (6 atoms): 133 to 351 s each on 8 vCPUs (AMD EPYC).", "a crystal's HSE06 single point in VASP, after one in r²SCAN+rVV10, 2 runs (6 atoms): 1,172 to 1,873 s each on 16 vCPUs (AMD EPYC).", "a crystal's HSE06 single point in VASP, after one in r²SCAN+rVV10 (6 atoms): 2,179 s on 32 vCPUs (AMD EPYC)."]}